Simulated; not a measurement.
{"formula": "Na2CuMnBr6", "space_group": "P1", "property": "effective masses", "method": {"name": "r²SCAN+U+rVV10 without spin–orbit coupling or phonons, as the bare bands' conductivity masses, averaged over each edge's carriers at 300 K", "program": "The DFT code and BoltzTraP2 26.3.1"}, "notes": ["A carrier's mass is the harmonic mean over directions.", "The distance to the next band is the least at one k-point, among the states within 0.1 eV of the edge.", "A density-of-states mass is that of one band with both spins which would hold as many carriers.", "The moments are held in their order, which a real crystal may have lost at 300 K. Another order, even of nearly the same energy, can halve or double a heavy mass.", "Values are capped at 50 mₑ. A heavier mass is only rough, and the interpolation's noise can make it far too light.", "These masses can depend strongly on the U, and with the same U two codes differed by a quarter in one of our tests. Real carriers in such a crystal may hop as small polarons, which are left out.", "Coordinates of k are in the reciprocal axes of the conventional cell.", "The remaining notes are on the crystal's structure and ground state.", "r²SCAN binds monovalent Cu in halides too weakly against divalent Cu and the metal, by 0.3 to 0.5 eV for each Cu atom in our tests against measurement. So it makes the real CuCl, CuBr and CuI unstable, and halides with less Cu too stable.", "r²SCAN+U+rVV10 can choose the wrong magnetic order, or give one to a crystal that really has none."], "caution": "Some of these results are doubtful; see the notes after them.", "values": {"electron_mass_mₑ": 29, "electron_masses_by_direction_mₑ": {"at 14° from [1−10]": 13, "at 8° from [110]": 44, "at 2° from the normal to the ab plane": "over 50"}, "electron_density_of_states_mass_mₑ": 6.7, "effective_density_of_conduction_states_at_300_K_per_cm3": 4.4e+20, "conduction_bottom_at": "zone-boundary point k = (0.5, −0.5, 0.5)", "distance_to_the_next_conduction_band_of_its_spin_eV": 0.11, "distance_to_the_conduction_bottom_of_the_other_spin_eV": 3.39, "hole_mass_mₑ": 9.5, "hole_masses_by_direction_mₑ": {"at 13° from b": 4.7, "at 13° from the normal to the bc plane": 15, "at 4° from the normal to the ab plane": 28}, "hole_density_of_states_mass_mₑ": 4.4, "effective_density_of_valence_states_at_300_K_per_cm3": 2.3e+20, "valence_top_at": "Γ", "distance_to_the_next_valence_band_of_its_spin_eV": 0.01, "distance_to_the_valence_top_of_the_other_spin_eV": 0.16}, "structure": {"cell": {"a": 6.696, "b": 7.428, "c": 11.911, "alpha": 98.73, "beta": 90.25, "gamma": 109.34}, "sites": [["Na", "1a", 0, 0, 0], ["Na", "1a", 0.0303, 0.5503, 0.1675], ["Na", "1a", 0.3109, 0.5963, 0.7672], ["Na", "1a", 0.5803, 0.1651, 0.5143], ["Cu", "1a", 0.0342, 0.0726, 0.3296], ["Cu", "1a", 0.5524, 0.0995, 0.8208], ["Mn", "1a", 0.047, 0.1194, 0.6625], ["Mn", "1a", 0.5172, 0.0183, 0.1656], ["Br", "1a", 0.2578, 0.7691, 0.9985], ["Br", "1a", 0.2712, 0.257, 0.199], ["Br", "1a", 0.2743, 0.8785, 0.3332], ["Br", "1a", 0.2959, 0.368, 0.5462], ["Br", "1a", 0.2983, 0.2683, 0.8679], ["Br", "1a", 0.3052, 0.9075, 0.6573], ["Br", "1a", 0.727, 0.2325, 0.0145], ["Br", "1a", 0.7451, 0.7917, 0.1632], ["Br", "1a", 0.7507, 0.8699, 0.7864], ["Br", "1a", 0.8153, 0.2854, 0.3248], ["Br", "1a", 0.8287, 0.9065, 0.4768], ["Br", "1a", 0.8376, 0.3614, 0.7212]], "relaxed_in": "r²SCAN+U+rVV10 (U = 1.7 eV on Mn)", "starting_structure": "a calculated one from the Alexandria database"}, "ground_state": {"method": "r²SCAN+U+rVV10", "program": "dft", "energy_above_hull_meV_per_atom": 50, "magnetic_order": "ferrimagnetic", "kind_of_order_is_decided_in_this_method": false}, "notes_on_the_results": {"notes": ["Electrons, whose edge lies at the zone-boundary point k = (0.5, −0.5, 0.5): 13.2 mₑ at 14° from [1−10], 43.6 at 8° from [110] and 170 at 2° from the normal to the ab plane, with a harmonic mean of 28.7. Their density-of-states mass, that of one band with both spins which would hold as many carriers as all their valleys do, is 6.70 mₑ. At the edge's own wavevector, the next band of its spin lies 0.13 eV higher. Among the states within 0.1 eV of the edge, that vertical distance falls to about 0.11 eV. The other spin's edge lies about 3.39 eV higher.", "The gap of these bands, 0.71 eV, is well under HSE06's, 1.74, but HSE06 can overstate the gaps of such compounds, so either may be the nearer.", "The remaining notes are on the crystal's structure and ground state.", "The crystal's relaxation began in space group R3 with 10 atoms in the primitive cell, and didn't keep that symmetry.", "The magnetic order is undecided, since an order that lay near or below parallel spins in rougher runs has no final run on this structure.", "The crystal has moments on Cu, which has no U, and in our tests on such compounds the gap in r²SCAN+U+rVV10 was typically a third of HSE06's."], "on_the_method": {"known_error": "We have no test on magnets or on bands as narrow as its electrons' and holes', whose masses depend strongly on the functional and the U, and whose real carriers often hop as small polarons."}}, "run_times": {"this_property": ["r²SCAN+U+rVV10 single point with band energies, 4 runs (20 atoms, 80 k-points, spin-polarised): from 94 s (bands at 51 k-points) to 4.9 min (bands at 320 k-points) on 16 vCPUs (Intel Xeon), summing to 14 min.", "BoltzTraP2, band interpolation and Boltzmann transport (20 atoms, 12 bands, 244 irreducible k-points): 4 s on 4 vCPUs (Intel Xeon).", "Together these used 3.8 vCPU-hours."]}}